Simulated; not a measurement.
{"formula": "BiTeCl", "space_group": "P3m1", "property": "effective masses", "method": {"name": "r²SCAN+rVV10 without spin–orbit coupling or phonons, as the bare bands' conductivity masses, averaged over each edge's carriers at 300 K", "program": "The DFT code and BoltzTraP2 26.3.1", "known_error": "In our tests on two lead chalcogenides, of whose gaps spin–orbit coupling takes much, masses without it were about four times the measured ones or more."}, "notes": ["A carrier's mass is the harmonic mean over directions.", "The distance to the next band is the least at one k-point, among the states within 0.1 eV of the edge.", "Coordinates of k are in the reciprocal axes of the conventional cell.", "The remaining notes are on the crystal's structure and ground state.", "Without spin–orbit coupling, the gap in r²SCAN+rVV10 of a compound of Pb, Bi or Po can be far wider than the real one, as it is in PbTe and Bi₂Te₃.", "With spin–orbit coupling a gap in r²SCAN+rVV10 is usually too narrow, so it needn't be nearer the real one than the gap without."], "caution": "Some of these results are doubtful; see the notes after them.", "structure": {"cell": {"a": 4.253, "c": 6.316}, "sites": [["Bi", "1a", 0, 0, 0], ["Te", "1b", "1/3", "2/3", 0.2765], ["Cl", "1c", "2/3", "1/3", 0.7341]], "relaxed_in": "r²SCAN+rVV10", "starting_structure": "a calculated one from the Alexandria database"}, "values": {"electron_mass_mₑ": 0.21, "electron_masses_by_direction_mₑ": {"in the ab plane": 0.16, "along c": 0.84}, "electron_density_of_states_mass_mₑ": 0.26, "effective_density_of_conduction_states_at_300_K_per_cm3": 3.3e+18, "conduction_bottom_at": "A", "distance_to_the_next_conduction_band_eV": 0.91, "hole_mass_mₑ": 0.97, "hole_masses_by_direction_mₑ": {"in the ab plane": 1.0, "along c": 0.85}, "hole_density_of_states_mass_mₑ": 1.7, "effective_density_of_valence_states_at_300_K_per_cm3": 5.7e+19, "valence_top_at": "near k = (0.04, 0.01, 0.5)", "distance_to_the_next_valence_band_eV": 0.38}, "measured": ["Measured on BiTeCl (P63mc): electron mass 0.191 m_e (doped, in the basal plane, Shubnikov-de Haas oscillations).", "Measured on BiTeCl (P63mc): electron mass 0.2 m_e (doped, in the basal plane, Shubnikov-de Haas oscillations)."], "ground_state": {"method": "r²SCAN+rVV10", "program": "dft", "energy_above_hull_meV_per_atom": 0, "magnetic_order": "none"}, "notes_on_the_results": {"notes": ["Spin–orbit coupling, which is left out, takes much of HSE06's gap, so the real masses may be far from these, and even several times lighter."]}, "run_times": {"this_property": ["r²SCAN+rVV10 single point with band energies, 6 runs (3 atoms, 108 k-points): from 6 s (bands at 1 k-point) to 17 s (bands at 320 k-points) on 4 vCPUs (Intel Xeon), summing to 73 s.", "BoltzTraP2, band interpolation and Boltzmann transport (3 atoms, 4 bands, 549 irreducible k-points): 14 s on 4 vCPUs (AMD EPYC).", "Together these used 5.8 vCPU-minutes."]}}